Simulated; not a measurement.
{"formula": "Mn(NH3)2Cl2", "space_group": "C2/m", "property": "magnetocrystalline anisotropy and orbital moments", "method": {"name": "r²SCAN with spin–orbit coupling, in the projected form, by second variation", "program": "dft", "known_error": "On insulators with first-row d³ or high-spin d⁵ ions in our tests, it missed the measured anisotropy by up to 0.35 meV per magnetic atom. On eight of those in the DFT code, second variation missed by up to 0.13 meV, which was half of that crystal's measured value, and gave the wrong sign for one with a tiny anisotropy. r²SCAN has no unique form for spins that can tilt. On 60 random magnets with small cells, in the DFT code but with older PAW data and coarser k-meshes, the spin–orbit part in its multicollinear form, which we trust less, differed from the projected form's by a median of 21%, and had the other sign for 6. In the projected form, second variation came within 10% of self-consistent runs for 56 of the 58 of those that had both."}, "notes": ["Spin–orbit coupling is added to the collinear state by second variation. In r²SCAN the spin moments within atomic spheres are Mn ±4.21 μB. This calculation leaves out the U, so its moments and gap differ from the ground state's. Without spin–orbit coupling, and on a rough k-mesh, the gap is about 3.2 eV.", "The anisotropy is for 0 K, and includes the dipolar energy. We haven't tested the orbital moments against measurements.", "The remaining notes are on the crystal's structure and ground state.", "In our tests on oxides of divalent Mn or Ni, the gap in r²SCAN with a U was mostly too narrow, by up to 1.8 eV.", "r²SCAN+U+rVV10 can choose the wrong magnetic order, or give one to a crystal that really has none."], "structure": {"cell": {"a": 8.111, "b": 8.037, "c": 3.802, "beta": 90.69}, "sites": [["Mn", "2a", 0, 0, 0], ["N", "4i", 0.2697, 0, 0.0086], ["H", "4i", 0.3206, 0, 0.7656], ["H", "8j", 0.1822, 0.3986, 0.8651], ["Cl", "4h", 0, 0.2213, 0.5]], "relaxed_in": "r²SCAN+U+rVV10 (U = 1.7 eV on Mn)", "starting_structure": "a calculated one from the Materials Project"}, "values": {"anisotropy_constant_MJ_per_m3": 0.099, "anisotropy_energy_meV_per_magnetic_atom": 0.076, "easy_axis": "[1 0 0.03]", "hard_axis": "c", "direction_is_clear_of_the_known_error": false, "orbital_moments_μB": {"spins along [1 0 0.03]": {"Mn": 0.004}, "spins along b": {"Mn": 0.003}}}, "ground_state": {"method": "r²SCAN+U+rVV10", "program": "dft", "energy_above_hull_meV_per_atom": 0, "magnetic_order": "antiferromagnetic"}, "notes_on_the_results": {"notes": ["In the calculated order, spins are opposed in all of the Mn–Mn pairs at 3.80 Å. The real crystal's pattern can be another.", "The easiest direction comes out as [1 0 0.03]. Spins along b cost 0.076 meV per magnetic atom more, and along c, the hardest, 0.152. The barrier between the first two is K = 0.099 MJ/m³. In our tests on insulators semilocal functionals have missed by as much as this K, so which direction is easiest is in some doubt.", "In meV per magnetic atom, the energy along b less that along [1 0 0.03] is made of +0.065 from spin–orbit coupling in second variation and +0.011 from the dipolar fields between the atoms (without a sample's shape). Half the change in each element's spin–orbit energy is Mn +0.047, N −0.002, H +0.000, Cl +0.021. That splits what two elements cause together equally between them, and would add up to the first part if second order were exact.", "Orbital moments are means over a site's atoms, projected on orthogonalised (Löwdin) atomic orbitals, in second variation, and positive where parallel to the atom's spin.", "The dipolar part is summed over the spin density of the run without spin–orbit coupling. It leaves out each atom's field on itself, taking an atom to be all the points that lie nearest to it. With touching spheres as the atoms, it would be −0.004 meV per magnetic atom, in place of +0.011.", "In its projected form, r²SCAN sees the spin density only along the direction that is being tested, so a tilt of the spins away from that direction has no exchange field.", "The finest k-mesh has 256 points, with a smearing of 0.05 eV. The directions are compared by their free energies at that smearing. The PAW data and the cutoff, of 561 eV, are the defaults of the DFT code.", "The remaining notes are on the crystal's structure and ground state.", "The crystal's relaxation began in space group C2 with 11 atoms in the primitive cell, and ended within 0.03 Å of the higher symmetry of space group C2/m."]}, "run_times": {"this_property": ["r²SCAN single point (22 atoms, 32 k-points, spin-polarised): 14 s on 4 vCPUs (Intel Xeon).", "NumPy and SciPy, dipolar sum over the spin density: 13 s on 4 vCPUs (Intel Xeon).", "r²SCAN single point with force-theorem magnetic anisotropy, continued from the converged state, 2 runs (22 atoms, 32 k-points, spin-polarised): 48 s and 2.0 min (256-point k-mesh for the non-self-consistent bands) on 4 vCPUs (Intel Xeon).", "Together these used 13 vCPU-minutes."]}}